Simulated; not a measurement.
{"formula": "NaSr2PuTe4", "space_group": "P2/m", "property": "relaxed structure and formation energy", "method": {"name": "r²SCAN+rVV10", "program": "dft", "known_error": "On compounds of Pa to Cm in our tests, with or without rVV10, it missed over 50 measured formation enthalpies by 0.07 to 0.08 eV per atom and 147 volumes by 2.2% on average."}, "notes": ["A learned potential took the relaxation's first steps, and DFT finished it. No distortion of lower symmetry was looked for, except any that an order of spins or orbitals brings, so the crystal may be unstable against one.", "The values with spin–orbit coupling rest on a further run, with no atom moved and the spins started along c. All the others leave it out. With Pa to Cm we haven't tested the coupling's effect on the formation energy against measurement, and it can differ much between functionals and between programs.", "The hull is built from a list of measured and predicted phases of these elements, in the same method. Most of those were relaxed by a learned potential and then loosely by DFT, which in a few left the potential's cell as it was.", "In our tests the cohesive energies of Th to Cm missed by up to 1 eV per atom.", "The density takes Pu's mass number as 244.", "A label such as Sr1 counts that element's sites, in the structure's order.", "Our list of phases has no other structure of this formula, so none was compared.", "A partly filled 5f shell has several states in r²SCAN, and a calculation can end in one that is up to 0.1 eV per atom above the lowest, with another gap and another ranking of the magnetic orders.", "The moments on plutonium are the spins alone, without the orbital moment, which opposes the spin and is usually as large or larger. The real moments on plutonium, and their order, may be quite different, or they may vanish. With five 5f electrons plutonium's real moment is about 1 μB at most, and with six it is zero, so a larger spin here doesn't mean a larger real moment.", "Plutonium has no stable isotope, so this crystal is radioactive.", "Its gap is called direct or indirect in the zone of the magnetic cell, which is twice as large as the crystal's primitive cell and folds its bands.", "With moments on an open 5f shell, the gap in r²SCAN+rVV10 was typically one to two thirds of HSE06's in our tests, both without spin–orbit coupling, which may narrow them.", "r²SCAN+rVV10 can choose the wrong magnetic order, or give one to a crystal that really has none."], "values": {"formation_energy_eV_per_atom": -1.669, "energy_above_hull_meV_per_atom": 34, "cohesive_energy_eV_per_atom": 4.01, "band_gap_eV": 0.61, "gap_is_direct": false, "least_direct_gap_eV": 0.74, "density_g_per_cm3": 5.73, "volume_Å3_per_atom": 34.53, "magnetic_order": "antiferromagnetic", "kind_of_order_is_decided_in_this_method": true, "net_moment_μB_per_formula_unit": 0.0, "formation_energy_with_spin_orbit_eV_per_atom": -1.652, "band_gap_with_spin_orbit_eV": 0.71, "dimensions_of_bonding": 3, "is_polar": false, "nearest_neighbours_Å": {"Pu–Te": 3.14, "Na–Te": 3.19, "Sr–Te": 3.28}, "neighbours": {"Na": "6 Te (2 at 3.19 and 4 at 3.25 Å) [NaTe₆ octahedron, angles 87 to 93°]", "Sr1": "6 Te (2 at 3.33 and 4 at 3.35 Å) [SrTe₆ octahedron]", "Sr2": "6 Te (2 at 3.28 and 4 at 3.29 Å) [SrTe₆ octahedron]", "Pu": "6 Te (2 at 3.14 and 4 at 3.19 Å) [PuTe₆ octahedron, angles 87 to 93°]", "Te1": "1 Na at 3.19 Å, 2 Pu at 3.19 Å and 3 Sr (1 at 3.28 and 2 at 3.35 Å)", "Te2": "1 Pu at 3.14 Å, 2 Na at 3.25 Å and 3 Sr (2 at 3.29 and 1 at 3.33 Å)"}, "lowest_mixture_of_other_formulas": [{"formula": "SrTe", "space_group": "Fm-3m", "share_of_atoms": 0.5, "formation_energy_eV_per_atom": -2.04, "structure_is_from": "the Materials Project"}, {"formula": "NaPuTe2", "space_group": "R-3m", "share_of_atoms": 0.5, "formation_energy_eV_per_atom": -1.364, "structure_is_from": "Alexandria"}], "energy_above_that_mixture_meV_per_atom": 34}, "structure": {"cell": {"a": 7.915, "b": 4.641, "c": 7.957, "beta": 109.08}, "sites": [["Na", "1a", 0, 0, 0], ["Sr", "1e", 0.5, 0.5, 0], ["Sr", "1g", 0.5, 0, 0.5], ["Pu", "1f", 0, 0.5, 0.5], ["Te", "2m", 0.2342, 0, 0.7413], ["Te", "2n", 0.2389, 0.5, 0.2536]], "relaxed_in": "r²SCAN+rVV10", "before_relaxation": {"source": "a calculated one from the Alexandria database", "space_group": "P2/m", "cell": {"a": 7.964, "b": 4.651, "c": 8.038, "beta": 109.06}, "sites": [["Na", "1a", 0, 0, 0], ["Sr", "1e", 0.5, 0.5, 0], ["Sr", "1g", 0.5, 0, 0.5], ["Pu", "1f", 0, 0.5, 0.5], ["Te", "2m", 0.2324, 0, 0.7385], ["Te", "2n", 0.2385, 0.5, 0.2551]]}}, "notes_on_the_results": {"notes": ["Through its 6 Te, Na shares edges with 2 Na, 6 Sr and 4 Pu, and corners with 6 Sr. Through its 6 Te, Sr1 shares edges with 4 Na, 6 Sr and 2 Pu, and corners with 6 Pu. Through its 6 Te, Sr2 shares edges with 2 Na, 6 Sr and 4 Pu, and corners with 6 Na. Through its 6 Te, Pu shares edges with 4 Na, 6 Sr and 2 Pu, and corners with 6 Sr.", "The formation energy is relative to bcc Na, fcc Sr (ferromagnetic in r²SCAN+rVV10, unlike the real metal; the moments lower that metal by about 8 meV per Sr atom), distorted δ-Pu (not its usual form, antiferromagnetic in r²SCAN+rVV10, unlike the real metal) and trigonal Te.", "Spin–orbit coupling changes the gap by at most a third, and on average narrows the direct gaps by under a third of the least one, so the bands are taken not to be inverted by it."]}, "run_times": {"relaxation_and_ground_state": ["The learned potential PET-OMat, first guess at the structure, which DFT may not use (8 atoms): 8 s on 4 vCPUs (Intel Xeon).", "r²SCAN+rVV10 single point, 4 runs (8 atoms, spin-polarised): from 73 s (80 k-points, light settings) to 1.8 min (32 k-points) on 4 vCPUs (Intel Xeon), summing to 5.5 min.", "r²SCAN+rVV10 single point, 10 runs (spin-polarised): from 15 s (16 atoms, 40 k-points, light settings) to 85 s (16 atoms, 64 k-points) on 16 vCPUs, summing to 6.7 min.", "r²SCAN+rVV10 relaxation (8 atoms, 80 k-points, spin-polarised, 5 steps): 1.9 min on 16 vCPUs (Intel Xeon).", "r²SCAN+rVV10 single point with band energies, 4 runs (16 atoms, spin-polarised): from 34 s (64 k-points, bands at 11 k-points) to 2.1 min (64 k-points, bands at 83 k-points) on 16 vCPUs, summing to 5.8 min.", "r²SCAN+rVV10+SOC single point with band energies, 2 runs (16 atoms, 24 k-points): 20 min (bands at 13 k-points) and 53 min (with a search for the band edges over many further k-points) on 16 vCPUs (Intel Xeon).", "Together these used 24 vCPU-hours."]}}